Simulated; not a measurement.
{"step": "Ru(chd)(CO)* → Ru(CO)* + chd*", "abbreviations": {"chd": "1,3-cyclohexadiene, C6H8"}, "face": "Ru(10-15)", "about": "Part of a network of reactions for the thermal atomic layer deposition of Ru on itself. The slab was cut from the crystal at rev-vdW-DF2's lattice (a = 2.711, c = 4.276 Å), and is 7.2 Å thick, with its lowest 50% of atoms held. It has narrow (0001) terraces, between steps of both close-packed sorts. In rev-vdW-DF2's tests of this slab with Cl, CO and an adatom, a finer k-mesh than the energies' moved an energy of adsorption by up to 0.01 eV (0.6%), a wider cell (where the site was the same) by 0.01 eV (0.6%), and more held layers by 0.13 eV (7.0%), where the percentages are of those energies' mean size.", "method": "Plane-wave PAW DFT in our DFT code. rev-vdW-DF2 made the structures and vibrations, from starts that learned potentials proposed, and r²SCAN+rVV10, optB88-vdW and RPBE are single points on those structures. optB88-vdW is close kin to rev-vdW-DF2, so their agreement shows little, and RPBE has no dispersion, so it binds large fragments too weakly. A star marks what is adsorbed. Each fragment is alone in its cell on a clean face, where a film that grows is crowded and rough. Energies are electronic, with no zero-point energy unless they say so. The slab is Ru80, with its lowest 40 atoms held, in a cell of 1.35 nm² by 25 Å, with a dipole correction. Its k-mesh is 2×2 shifted for structures and 3×3 for energies, which are extrapolated from a Gaussian smearing of 0.2 eV. Each energy had a search for lower electronic states. rev-vdW-DF2's also tested for a magnet, and the other methods have spin only where it found one. Wavenumbers are with the slab held still, so by the reduced mass the stretch of a bond to one of its atoms is too low, by up to about half where that atom is much the lighter. Reactants and products are each at their lowest found, and apart, from runs that aren't among those timed here. Atoms count as bonded within 1.22 times the sum of their covalent radii plus 0.1 Å, and hollows of different stacking aren't told apart.", "search": "The learned potential PET-MAD began 32 scans, and refined the lowest, which it also tried at 24 other places. Another learned potential climbed from 32 copies of the lowest tops. DFT tried 4 of the lowest paths, and a lower one may exist. Moves between sites and conformers are taken to be faster than the step. One calculator jumped between all these structures, which is the likely cause of any warning on its trajectory's energy.", "known_errors": ["Against 15 barriers of small molecules on Ru, Rh, Ir and NiAl, derived from measurements (three are those of functionals that match molecular beams, one of them RPBE), the mean absolute error was 0.41 eV (46% of the mean size) in rev-vdW-DF2, 0.50 (55%) in r²SCAN+rVV10, 0.35 (39%) in optB88-vdW and 0.16 (18%) in RPBE. On average rev-vdW-DF2 put the 7 from the gas 0.56 eV (77%) too low, the 5 splittings on the surface 0.29 eV (31%) too low and the 3 recombinations 0.28 eV (22%) too high. In rev-vdW-DF2, 29 differences between them of over 0.2 eV (0.87 on average) were 58% off, and 86% had the right sign. So rev-vdW-DF2 missed our pass mark (0.2 eV and 25%, with differences under 50% off and 85% right in sign). RPBE met it. Trends between faces are barely tested. No measured case had a halogen, a precursor or a large ligand, or was on Mo or a silicide.", "In all 26 whole reactions that were checked against tabulated enthalpies (of metal halides, carbonyls and RuO₄), all four methods put the way from the gaseous precursor to the film too far uphill, by a mean 1.6 to 1.9 eV a molecule (47% to 57% of the mean size). Their spread doesn't show this error, and how it's shared among the steps is unknown.", "A random 162 steps were searched again on PET-MAD alone, about three times as hard and from another seed. In rev-vdW-DF2 its top was over 0.1 eV lower (about 14% of a typical barrier) in 24, and that much higher in 11. Only 10 of the lower ones were converged saddles that lead to the products, and those were at most 0.5 eV lower.", "As a test of the program alone, VASP made r²SCAN+rVV10 single points on the same structures for 1099 steps of smaller fragments without spin. Its barriers differed from our DFT code's by a mean 0.004 eV (0.6% of their mean size), and by at most 0.03."], "outcome": "The top is a saddle that was converged on DFT's forces, with a negative curvature along its mode. DFT relaxations from its two sides gave the structures before and after it. Those could stop at 0.05 eV/Å, so either may be a shelf and no true minimum.", "top_above_the_reactants_eV": {"rev-vdW-DF2": 0.65, "r²SCAN+rVV10": 0.72, "optB88-vdW": 0.64, "RPBE": 0.55, "range": "0.17 eV, 27% of their mean size (0.08 eV without RPBE)"}, "reaction_energy_eV": {"rev-vdW-DF2": -0.29, "r²SCAN+rVV10": -0.26, "optB88-vdW": -0.36, "RPBE": -0.5, "range": "0.24 eV, 68% of their mean size (0.10 eV without RPBE)", "signs": "agree"}, "rates": {"about": "By transition-state theory, at kT/h over the highest in free energy of the top and the two sides, with no tunnelling, diffusion or count of equivalent paths. Where two fragments meet, a constant is per site, and is to be multiplied by both coverages. The adsorbate's atoms vibrate harmonically on a rigid slab, with imaginary modes and those under 50 cm⁻¹ raised to that, which understates the entropy of what is loosely bound.", "°C": [200, 300, 400], "forward": {"rev-vdW-DF2_zero_point_change_to_the_top_eV": -0.02, "rev-vdW-DF2_prefactor_over_the_top_at_300_°C_per_s": "3.0e+13", "log10_rate_constant_per_s": {"rev-vdW-DF2": [6.6, 7.9, 8.8], "r²SCAN+rVV10": [5.9, 7.3, 8.3], "optB88-vdW": [6.8, 8.0, 8.9], "RPBE": [7.7, 8.8, 9.6], "range": [1.8, 1.5, 1.3], "range_without_RPBE": [0.9, 0.7, 0.6]}}, "backward": {"rev-vdW-DF2_zero_point_change_to_the_top_eV": -0.04, "rev-vdW-DF2_prefactor_over_the_top_at_300_°C_per_s": "6.4e+12", "log10_rate_constant_per_s": {"rev-vdW-DF2": [3.1, 4.8, 6.0], "r²SCAN+rVV10": [2.7, 4.5, 5.8], "optB88-vdW": [2.5, 4.3, 5.6], "RPBE": [2.0, 3.9, 5.3], "range": [1.1, 0.9, 0.7], "range_without_RPBE": [0.6, 0.5, 0.4]}}}, "in_rev-vdW-DF2": {"apart": {"Ru(chd)(CO)*": "Ru to 5 Ru; C to 1 Ru (×5); H to 1 Ru", "Ru(CO)*": "Ru to 5 Ru; C to 2 Ru", "chd*": "C to 1 Ru (×4)"}, "along_the_path": {"before": {"eV_against_the_top_on_the_structures_mesh": -0.46, "parting_Ru1–C6_Å": 2.17, "bonded": "Ru to 5 Ru; C to 1 Ru (×3); C to 2 Ru (×2)"}, "top": {"eV_against_the_top_on_the_structures_mesh": 0.0, "parting_Ru1–C6_Å": 3.28, "bonded": "Ru to 5 Ru; C to 1 Ru (×3); C to 2 Ru (×2)"}, "after": {"eV_against_the_top_on_the_structures_mesh": -0.32, "parting_Ru1–C6_Å": 3.94, "bonded": "Ru to 5 Ru; C to 1 Ru (×3); C to 2 Ru (×2)"}}, "at_the_top": {"bonds_to_the_slab_Å": {"Ru1–Ru(s)": [2.48, 2.48, 2.59, 2.67, 2.67], "C2–Ru(s)": [2.15], "C4–Ru(s)": [2.22], "C6–Ru(s)": [2.53], "C14–Ru(s)": [2.25, 2.44], "C16–Ru(s)": [2.23, 2.25]}, "own_bonds_Å": {"C2–C4": 1.44, "C4–C6": 1.45, "C6–C8": 1.52, "C8–C11": 1.54, "C2–C14": 1.45, "C11–C14": 1.53, "Ru1–C16": 2.0, "C16–O17": 1.19}, "bader_charge_e": -0.7, "bader_charges_e": {"Ru1": 0.14, "C2": -0.1, "C4": -0.17, "C6": -0.15, "C8": 0.05, "C11": 0.04, "C14": -0.18, "C16": 0.57, "O17": -1.07}, "work_function_eV": {"clean": 4.87, "with_it": 4.49}, "d_band_centre_of_the_bonded_atoms_when_clean_eV": -1.42, "largest_move_of_a_slab_atom_Å": 0.16, "wavenumbers_cm-1": "83i 51 76 84 118 121 135 165 181 188 234 262 290 313 386 409 473 506 554 712 769 779 804 824 870 891 939 975 999 1048 1062 1107 1166 1197 1230 1270 1299 1340 1354 1376 1401 1424 1712 2780 2841 2867 2893 2901 2928 2985 3087", "structure_Å": "Ru1 0.00 0.00 0.54; C2 -4.97 -1.97 2.11; H3 -6.05 -2.10 2.26; C4 -4.40 -0.66 1.97; H5 -5.03 0.23 2.16; C6 -2.95 -0.55 1.85; H7 -2.59 0.48 1.96; C8 -2.12 -1.55 2.63; H9 -1.06 -1.53 2.29; H10 -2.11 -1.20 3.68; C11 -2.66 -2.99 2.57; H12 -2.69 -3.42 3.59; H13 -1.97 -3.64 1.99; C14 -4.06 -3.08 1.97; H15 -4.55 -4.08 2.13; C16 1.67 0.21 1.62; O17 2.12 0.25 2.72; Ru(s) 0.13 -1.42 -1.49; Ru(s) -0.19 1.43 -1.48; Ru(s) -2.32 -0.21 -0.61; Ru(s) 2.36 -1.08 -0.10; Ru(s) 2.07 1.57 -0.09; Ru(s) -4.24 -1.84 0.10; Ru(s) -3.93 -4.54 0.02"}}, "doubts": ["Some of these results are doubtful; see the notes after them."], "notes_on_the_results": {"doubts": ["Ru(chd)(CO)* has a ring that lies on the slab, and holds its Ru by only one carbon, so it's well on the way to splitting."]}, "run_times": ["a search for a fragment's poses with the learned potential PET-MAD (97 atoms): 1,436 s on 16 vCPUs (Intel Xeon).", "a search for a step's saddles with the learned potential PET-MAD (97 atoms): 1,392 s on 16 vCPUs (AMD EPYC).", "rev-vdW-DF2 search for a saddle and its ends in our DFT code, with the learned potential PET-MAD choosing the steps, 2 runs (97 atoms): 813 to 1,993 s each on 16 vCPUs (AMD EPYC).", "rev-vdW-DF2 relaxation of a slab in our DFT code (80 atoms): 45 s on 16 vCPUs (AMD EPYC).", "rev-vdW-DF2 single point on a slab in our DFT code, with a search for lower electronic states, 3 runs (80 to 97 atoms): 31 to 752 s each on 16 vCPUs (AMD EPYC).", "r²SCAN+rVV10 single point on a slab in our DFT code, with a search for lower electronic states, 2 runs (80 to 97 atoms): 170 to 228 s each on 16 vCPUs (AMD EPYC).", "optB88-vdW single point on a slab in our DFT code, with a search for lower electronic states, 2 runs (80 to 97 atoms): 45 to 90 s each on 16 vCPUs (AMD EPYC).", "RPBE single point on a slab in our DFT code, with a search for lower electronic states, 2 runs (80 to 97 atoms): 39 to 64 s each on 16 vCPUs (AMD EPYC).", "searches for saddles and their ends with a learned potential, and not DFT (97 atoms): 42 s on one shared H100.", "rev-vdW-DF2 force constants of an adsorbate by finite differences in our DFT code, 3 runs (97 atoms): 805 to 2,247 s each on 16 vCPUs (AMD EPYC, Intel Xeon)."]}